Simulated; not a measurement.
{"title": "On α-AlF₃(01-12) at its fivefold site, one Al atom takes 1 CH₃COO in exchange for the surface's halide", "sort": "ligand exchange", "process": "A model of a step in thermal atomic layer etching. Materials and reagents are varied systematically, so this pair needn't be a known or workable etch.", "surface": "α-AlF₃(01-12) at its fivefold site. The reacting atom is one of the top Al atoms, chosen for its low coordination. It starts with 5 F as neighbours, of which no F is terminal.", "notation": "Each energy is that of its equation's right side less the left, so it's negative where energy is released. What isn't in square brackets is a gas.", "series": [{"series": "On fluorides and fluorinated surfaces, a metal atom takes 1 CH₃COO in exchange for the surface's halide", "what_changes": "the surface", "here": "α-AlF₃(01-12) at its fivefold site"}, {"series": "On surfaces of AlF₃, a metal atom takes 1 CH₃COO in exchange for the surface's halide", "what_changes": "the face or the site", "here": "α-AlF₃(01-12) at its fivefold site"}, {"series": "On α-AlF₃(01-12) at its fivefold site, one Al atom takes 1 of an anionic ligand in exchange for the surface's halide", "what_changes": "the ligand", "here": "CH₃COO"}, {"series": "On α-AlF₃(01-12) at its fivefold site, one Al atom takes one CH₃COO after another", "what_changes": "their number", "here": 1}], "method": {"slab": "The slab was cut from the crystal, at r²SCAN+rVV10's lattice, as a stoichiometric and nonpolar one whose ending the learned potential PET-MAD chose. Both its sides were relaxed in r²SCAN+rVV10 before its lowest atoms were held. For this record DFT relaxed all but the 56 held atoms of the slab's 192 (Al₄₈F₁₄₄), in a periodic cell of 13.87 by 13.87 Å at 88° (1.92 nm²) that is 30 Å high.", "dft": "Plane-wave PAW DFT in our DFT code, with a cutoff of 570 eV (around which the plane waves fade out), the Γ point alone, Gaussian smearing of 0.02 eV and a dipole correction. Each gas is one molecule in a box, at the same cutoff. Structures were converged on r²SCAN+rVV10's own forces, to 0.03 eV/Å unless a doubt says otherwise, by our optimiser, in which a learned potential only chooses the next point. Each energy is then a single point with a search for lower electronic states, magnetic ones included. The values in HSE06-D3(BJ), rev-vdW-DF2, RPBE and ωB97M-V are such single points on r²SCAN+rVV10's structures, and not those methods' own minima or saddles. RPBE has no dispersion term, so can put a state that dispersion binds, as it does a large adsorbed molecule, far too high.", "search": "Each changed surface was searched with the potential PET-MAD-S 1.6, learned from r²SCAN without spin, with D3(BJ) added, in 144 to 576 relaxations from random starts, short hot dynamics, ligands placed anew and hops of anions. Only forms in which every ligand is whole and bonded to the reacting atom, and no other metal atom has moved by over 1.6 Å, were counted. Those counts include a deeper search, from new starts and with more moves of anions, for the surface without its Al atom and 3 F. The vacancy was also searched without the limit on moves. More starts were then made from these states' forms and their relatives' (with other ligands, or more or fewer, on this slab or a like one), and most were first relaxed and ranked with a second learned potential. Such a start led DFT to the given form of [the surface without its Al atom and 3 F, with its other metal atoms free to change sites]. This record's counts and times leave out that ranking, and the starts that weren't kept. Molecules' shapes and spins were searched with the learned potential OrbMol-v2. DFT relaxed the lowest one or few of each, and its own lowest is given. A lower form may exist.", "crystal": "The bulk crystal is AlF₃ in the space group R-3c, relaxed in r²SCAN+rVV10, with a 5×5×5 mesh of k-points."}, "known_errors": ["This sort missed our check against the temperatures at which chlorosilanes and TiCl₄ begin to etch fluoride powders, which tests only an order. Over 17 cases, the energy of an atom's whole removal from one flat face in r²SCAN+rVV10 put 28 of 38 like pairs (74%) in the measured order, where the mark was 75% and chance gives 50%. Those cases rest on seven slabs, and no other ligand or sort of surface was tested.", "A search with twice the effort and another seed led DFT to a form of one of the changed surfaces over 0.1 eV lower in 11 of 46 repeated cases (by up to 1.33 eV). Those repeats were made without any deeper search. On halides, slabs with 1.5 to 2.1 times the atoms changed 12 cases' energies by 0.076 eV on average (2.1% of their mean size), and by at most 0.22. VASP, on the same structures and where it found the same total moments, changed 26 cases' energies by 0.035 eV on average (1.3% of their mean size), and by at most 0.18. A finer k-mesh changed 24 cases' energies by 0.007 eV on average (0.2% of their mean size), and by at most 0.08.", "With two or more ligands on the atom, one search alone can miss a far lower form. ", "Molecules and crystals passed our check of the changes between like cases, against measured or tabulated enthalpies, which include the vibrations that these energies lack. r²SCAN+rVV10's mean errors, with their shares of the enthalpies' mean size, were 0.17 eV (5%) for 19 sublimations of halides, 0.10 eV (9%) for 13 gaseous dimers and adducts, 0.31 eV (33%) for 9 gas reactions that each exchange two to four F for Cl (half of it from InF₃ alone) and 0.33 eV (35%) for 4 reactions that form gaseous acetylacetonates. In the first two groups its values mostly lie above the enthalpies. On r²SCAN+rVV10's structures the four shares were 4, 8, 50 and 52% in HSE06-D3(BJ); 11, 10, 39 and 46% in rev-vdW-DF2; 43, 42, 41 and 53% in RPBE; 4, 5, 35 and 24% in ωB97M-V.", "Energies are electronic ones, extrapolated to no smearing, with no zero-point, thermal or entropy terms and no spin–orbit coupling. They hold for this slab and coverage, and the slab's size wasn't varied for this case.", "These are differences between minima. No barrier was calculated, nor any decomposition of the ligands, and each gas is the one written molecule, though some would condense or form larger ones."], "values": [{"quantity": "energy to take up the last ligand from its acid", "definition": "[the starting surface] + CH₃COOH → [the surface with 1 CH₃COO on its Al atom and 1 F fewer] + HF", "eV": {"r²SCAN+rVV10": -1.27, "HSE06-D3(BJ)": -1.21, "rev-vdW-DF2": -1.12, "RPBE": -0.57, "ωB97M-V": -1.28}, "agreement": "The 4 methods with dispersion agree on the sign, and span 0.16 eV, or 13% of r²SCAN+rVV10's value. RPBE, without dispersion, has the same sign as r²SCAN+rVV10."}, {"quantity": "energy for the atom to leave with its ligands", "definition": "[the surface with 1 CH₃COO on its Al atom and 1 F fewer] → [the surface without its Al atom and 3 F] + AlF₂(CH₃COO)", "eV": {"r²SCAN+rVV10": 6.46, "HSE06-D3(BJ)": 5.95, "rev-vdW-DF2": 5.47, "RPBE": 3.5, "ωB97M-V": 6.27}, "agreement": "The 4 methods with dispersion agree on the sign, and span 0.99 eV, or 15% of r²SCAN+rVV10's value. RPBE, without dispersion, has the same sign as r²SCAN+rVV10."}, {"quantity": "energy for the atom to leave as its plain halide", "definition": "[the starting surface] → [the surface without its Al atom and 3 F] + AlF₃", "eV": {"r²SCAN+rVV10": 5.7, "HSE06-D3(BJ)": 5.23, "rev-vdW-DF2": 4.76, "RPBE": 3.24, "ωB97M-V": 5.46}, "agreement": "The 4 methods with dispersion agree on the sign, and span 0.94 eV, or 16% of r²SCAN+rVV10's value. RPBE, without dispersion, has the same sign as r²SCAN+rVV10."}, {"quantity": "energy of the whole removal from this site", "definition": "[the starting surface] + CH₃COOH → [the surface without its Al atom and 3 F] + AlF₂(CH₃COO) + HF", "eV": {"r²SCAN+rVV10": 5.19, "HSE06-D3(BJ)": 4.73, "rev-vdW-DF2": 4.35, "RPBE": 2.93, "ωB97M-V": 4.98}, "agreement": "The 4 methods with dispersion agree on the sign, and span 0.84 eV, or 16% of r²SCAN+rVV10's value. RPBE, without dispersion, has the same sign as r²SCAN+rVV10."}, {"quantity": "energy of the vacancy's healing", "definition": "[the surface without its Al atom and 3 F] → [the surface without its Al atom and 3 F, with its other metal atoms free to change sites]", "eV": {"r²SCAN+rVV10": -0.71, "HSE06-D3(BJ)": -0.54, "rev-vdW-DF2": -0.72, "RPBE": -0.78, "ωB97M-V": -0.74}, "agreement": "The 4 methods with dispersion agree on the sign, and span 0.20 eV, or 28% of r²SCAN+rVV10's value. RPBE, without dispersion, has the same sign as r²SCAN+rVV10."}, {"quantity": "energy of the whole removal from the bulk crystal", "definition": "[one Al atom's share of the bulk crystal] + CH₃COOH → AlF₂(CH₃COO) + HF", "eV": {"r²SCAN+rVV10": 2.93, "HSE06-D3(BJ)": 2.64, "rev-vdW-DF2": 2.42, "RPBE": 1.5, "ωB97M-V": 2.77}, "agreement": "The 4 methods with dispersion agree on the sign, and span 0.51 eV, or 17% of r²SCAN+rVV10's value. RPBE, without dispersion, has the same sign as r²SCAN+rVV10."}], "notes": ["The energies of leaving and removal are to the vacancy at the atom's own site. Adding the energy of healing gives them once its neighbours have moved."], "states": {"about": "All of these are r²SCAN+rVV10's, unless a key names another method. An atom's number is its place in the cell, and a bonded neighbour is any atom within about 1.3 times the sum of the covalent radii. A slab's gap and edges are those of the whole thin slab at its k-points, surface states and underside included, so they aren't the material's own. Where a molecule has no bound empty level, its LUMO is a state of its box. The dipole is the whole cell's, and is positive where its positive end is on top. Numbers differ from state to state. Positions are those of the reacting atom, its ligands and their bonded neighbours, or of the atoms around a vacancy, with the vacuum along +z.", "each": [{"state": "the starting surface", "formula": "Al₄₈F₁₄₄", "bonded_neighbours_Å": {"Al16": "F102 1.73, F103 1.75, F101 1.76, F100 1.76, F104 1.76"}, "bonds_that_tie_it_to_the_surface_Å": {"Al16": [1.73, 1.75, 1.76, 1.76, 1.76]}, "bader_charges_e": {"Al16": 2.66}, "gap_eV": {"r²SCAN+rVV10": 6.76, "HSE06-D3(BJ)": 8.2}, "band_edges_from_the_vacuum_eV": {"r²SCAN+rVV10": {"highest_filled": -10.18, "lowest_empty": -3.42}, "HSE06-D3(BJ)": {"highest_filled": -11.37, "lowest_empty": -3.17}}, "dipole_e_Å": 0.0, "positions_Å": "Al16 10.92 3.88 14.53; F100 12.66 4.09 14.42; F101 10.80 5.52 15.13; F102 10.51 4.20 12.88; F103 9.29 3.56 15.10; F104 11.20 2.14 14.41"}, {"state": "the surface with 1 CH₃COO on its Al atom and 1 F fewer", "formula": "Al₄₈C₂H₃O₂F₁₄₃", "bonded_neighbours_Å": {"Al16": "F103 1.79, F101 1.79, F104 1.80, F102 1.83, F100 1.84, O192 1.84"}, "bonds_that_tie_it_to_the_surface_Å": {"Al16": [1.79, 1.79, 1.8, 1.83, 1.84]}, "ligands'_bonds_to_metal_atoms_Å": ["CH₃COO: O192–Al16 1.84, O195–Al45 1.82"], "rise_from_its_starting_place_Å": 0.18, "bader_charges_e": {"Al16": 2.66, "O192": -1.36, "O195": -1.37, "sum over the ligands": -0.83}, "gap_eV": {"r²SCAN+rVV10": 6.4, "HSE06-D3(BJ)": 7.63}, "band_edges_from_the_vacuum_eV": {"r²SCAN+rVV10": {"highest_filled": -9.08, "lowest_empty": -2.68}, "HSE06-D3(BJ)": {"highest_filled": -10.06, "lowest_empty": -2.43}}, "dipole_e_Å": 0.81, "positions_Å": "Al16 11.02 3.84 14.71; Al45 14.38 3.86 14.79; F100 12.74 4.17 14.15; F101 10.77 5.59 15.01; F102 10.56 4.12 12.96; F103 9.29 3.54 15.08; F104 11.24 2.09 14.33; O192 11.66 3.66 16.43; C193 12.71 3.98 17.05; C194 12.61 4.16 18.52; O195 13.85 4.17 16.50; H196 12.16 5.14 18.70; H197 11.93 3.42 18.94; H198 13.59 4.12 18.99"}, {"state": "CH₃COOH", "formula": "C₂H₄O₂", "bonded_neighbours_Å": {"H1": "O2 0.97"}, "bader_charges_e": {"H1": 0.59, "O5": -1.23}}, {"state": "HF", "formula": "HF", "bonded_neighbours_Å": {"H1": "F2 0.92"}, "bader_charges_e": {"H1": 0.72, "F2": -0.72}}, {"state": "the surface without its Al atom and 3 F", "formula": "Al₄₇F₁₄₁", "other_starts_relaxed_by_dft_lie_higher_by_eV": [0.11, 0.18, 0.31], "bonded_neighbours_Å": {"F100": "Al14 1.70", "F101": "Al17 1.64", "Al35": "F176 1.64, F146 1.74, F91 1.78, F103 1.85, F141 1.87", "Al15": "F174 1.64, F98 1.77, F97 1.80, F99 1.82, F137 1.84", "Al17": "F101 1.64, F60 1.76, F114 1.81, F64 1.83, F102 1.83", "Al44": "F179 1.64, F171 1.72, F166 1.77, F167 1.85, F172 1.88", "F99": "Al43 1.78, Al15 1.82", "Al43": "F170 1.73, F168 1.75, F172 1.76, F169 1.77, F99 1.78"}, "gap_eV": {"r²SCAN+rVV10": 6.02, "HSE06-D3(BJ)": 7.42}, "dipole_e_Å": 0.46, "positions_Å": "Al15 11.12 7.30 14.75; Al17 10.87 0.34 14.80; Al35 7.53 3.87 14.70; Al43 14.56 7.33 14.50; Al44 14.53 3.80 14.86; F99 12.89 7.02 15.03; F100 10.51 4.28 12.85; F101 11.01 1.89 15.33"}, {"state": "AlF₂(CH₃COO)", "formula": "AlC₂H₃O₂F₂", "bonded_neighbours_Å": {"Al1": "F2 1.64, F3 1.64, O4 1.86, O7 1.87, C5 2.20"}, "bader_charges_e": {"Al1": 2.59, "F2": -0.88, "F3": -0.88, "O4": -1.33, "O7": -1.33}, "homo_lumo_gap_eV": {"r²SCAN+rVV10": 6.62, "HSE06-D3(BJ)": 8.04}, "positions_Å": "Al1 8.74 10.19 7.99; F2 8.94 10.97 9.42; F3 9.06 10.97 6.59; O4 7.25 9.08 7.93; C5 8.07 8.10 7.96; C6 7.60 6.69 7.90; O7 9.31 8.41 8.01; H8 8.39 6.02 8.24; H9 7.35 6.46 6.86; H10 6.70 6.58 8.49"}, {"state": "AlF₃", "formula": "AlF₃", "bonded_neighbours_Å": {"Al1": "F4 1.63, F3 1.63, F2 1.63"}, "bader_charges_e": {"Al1": 2.6, "F4": -0.87}}, {"state": "the surface without its Al atom and 3 F, with its other metal atoms free to change sites", "formula": "Al₄₇F₁₄₁", "other_starts_relaxed_by_dft_lie_higher_by_eV": [0.34, 0.46, 0.76, 0.89], "bonded_neighbours_Å": {"Al44": "F101 1.77, F100 1.78, F99 1.81, F91 1.90, F102 1.93, F142 1.97", "F102": "Al17 1.89, Al44 1.93", "F99": "Al44 1.81, Al15 1.90", "F100": "Al44 1.78, Al14 1.80", "F101": "Al44 1.77, Al35 1.84", "Al35": "F177 1.63, F175 1.81, F104 1.82, F178 1.83, F101 1.84", "Al16": "F136 1.76, F149 1.78, F105 1.80, F178 1.82, F104 1.82, F103 1.83", "Al33": "F171 1.63, F148 1.77, F147 1.80, F172 1.81, F166 1.89"}, "gap_eV": {"r²SCAN+rVV10": 6.68, "HSE06-D3(BJ)": 8.1}, "dipole_e_Å": 0.27}]}, "run_times": ["r²SCAN+rVV10 relaxation in our DFT code, with the learned potential PET-MAD choosing the steps, 11 runs (188 to 198 atoms): 57 to 247 s each on 16 vCPUs (AMD EPYC, AMD EPYC 9755, Intel Xeon 6975P-C).", "r²SCAN+rVV10 single point in our DFT code, with a search for lower electronic states, 11 runs (188 to 198 atoms): 75 to 232 s each on 16 vCPUs (AMD EPYC, AMD EPYC 9755, Intel Xeon 6975P-C).", "search for low forms with the learned potential PET-MAD and D3(BJ), 3 runs (188 to 198 atoms): 3,602 to 7,490 s each on 16 vCPUs (AMD EPYC).", "search for low forms with the learned potential PET-MAD and D3(BJ), 3 runs (188 to 192 atoms): 2,976 to 3,801 s each on 32 vCPUs (AMD EPYC).", "rev-vdW-DF2 single point in our DFT code, with a search for lower electronic states, 4 runs (188 to 198 atoms): 57 to 162 s each on 16 vCPUs (AMD EPYC, AMD EPYC 9755).", "RPBE single point in our DFT code, with a search for lower electronic states, 4 runs (188 to 198 atoms): 40 to 110 s each on 16 vCPUs (AMD EPYC, AMD EPYC 9755).", "HSE06-D3(BJ) single point in our DFT code, with a search for lower electronic states, 2 runs (188 to 192 atoms): 16 to 24 s each on one H200.", "ωB97M-V single point in our DFT code, with a search for lower electronic states, 2 runs (188 to 192 atoms): 45 to 52 s each on one H200.", "HSE06-D3(BJ) single point in our DFT code, with a search for lower electronic states, 2 runs (188 to 198 atoms): 22 to 29 s each on one H100.", "ωB97M-V single point in our DFT code, with a search for lower electronic states, 2 runs (188 to 198 atoms): 46 to 61 s each on one H100.", "search for a molecule's low forms with the learned potential OrbMol-v2, 4 runs (2 to 10 atoms): 14 to 21 s each on 8 vCPUs (AMD EPYC, Intel Xeon).", "r²SCAN+rVV10 relaxation of a molecule in our DFT code, with the learned potential OrbMol-v2 choosing the steps, 4 runs (2 to 10 atoms): 12 to 55 s each on 16 vCPUs (AMD EPYC, Intel Xeon).", "r²SCAN+rVV10 single point of a molecule in our DFT code, with a search for lower electronic states, 4 runs (2 to 10 atoms): 29 to 48 s each on 8 vCPUs (AMD EPYC).", "rev-vdW-DF2 single point of a molecule in our DFT code, with a search for lower electronic states, 4 runs (2 to 10 atoms): 18 to 57 s each on 8 vCPUs (AMD EPYC).", "RPBE single point of a molecule in our DFT code, with a search for lower electronic states, 4 runs (2 to 10 atoms): 9 to 21 s each on 8 vCPUs (AMD EPYC).", "HSE06-D3(BJ) single point of a molecule in our DFT code, with a search for lower electronic states, 3 runs (2 to 8 atoms): 19 to 28 s each on 8 vCPUs (AMD EPYC).", "ωB97M-V single point of a molecule in our DFT code, with a search for lower electronic states, 3 runs (2 to 8 atoms): 63 to 117 s each on 8 vCPUs (AMD EPYC).", "HSE06-D3(BJ) single point of a molecule in our DFT code, with a search for lower electronic states (10 atoms): 35 s on 16 vCPUs (Intel Xeon).", "ωB97M-V single point of a molecule in our DFT code, with a search for lower electronic states (10 atoms): 106 s on 16 vCPUs (AMD EPYC).", "r²SCAN+rVV10 single point of the bulk crystal in our DFT code, with a search for lower electronic states (8 atoms): 4 s on 16 vCPUs (AMD EPYC).", "rev-vdW-DF2 single point of the bulk crystal in our DFT code, with a search for lower electronic states (8 atoms): 4 s on 16 vCPUs (AMD EPYC).", "RPBE single point of the bulk crystal in our DFT code, with a search for lower electronic states (8 atoms): 3 s on 16 vCPUs (AMD EPYC).", "HSE06-D3(BJ) single point of the bulk crystal in our DFT code, with a search for lower electronic states (8 atoms): 42 s on 16 vCPUs (AMD EPYC).", "ωB97M-V single point of the bulk crystal in our DFT code, with a search for lower electronic states (8 atoms): 23 s on one H200."]}